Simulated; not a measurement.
{"formula": "GaCr3HfSe8", "space_group": "R3m", "property": "surface energy and band edges", "of": {"face": "(0 1 -1 2)", "terminations": ["3 Se, with Cr2Se at 0.15 Å beneath it as cut", "2 Se, with CrSe2 at 0.17 Å beneath it as cut"]}, "method": {"name": "r²SCAN on a slab, with HSE06 for the band edges that are marked so", "program": "dft", "known_error": "Magnets with a gap are untested, and on ten faces of other crystals ionisation energies were on average 0.8 eV too low in r²SCAN and 0.4 eV off in HSE06, and up to 1.7 and 1.1 too low."}, "notes": ["The slab was started in the crystal's magnetic order, and no other was tried at the face.", "The moments are sizes, for each element's outermost atoms, however deep those lie. Each is within a sphere whose radius is about 0.4 of its atom's shortest bond, so a change in that bond at the face changes the value by that alone.", "The cut breaks 5.4 Cr–Se (2.60 to 2.63 Å) and 1.8 Hf–Se (2.80 Å) bonds per nm², for the two new faces together.", "The slab's two sides differ, so its energy and stress are their means, and any pair of numbers is in the order of the terminations.", "The slab's atoms weren't shaken in DFT, so any distortion that orders the orbitals at the face may have been missed. In our tests with a U on six faces whose ions have a choice of orbitals, shaking lowered two surface energies, by 12 and 23%.", "The slab is bare and stoichiometric. A learned potential (PET-OMat) chose its cut and starting positions, from which r²SCAN relaxed it, with its middle held. A reconstruction may have been missed.", "The remaining notes are on the crystal's structure and ground state.", "With spin–orbit coupling a gap in r²SCAN is usually too narrow, so it needn't be nearer the real one than the gap without.", "r²SCAN can choose the wrong magnetic order, or give one to a crystal that really has none."], "caution": "The crystal's structure or ground state is in some doubt; see the notes after the results.", "structure": {"cell": {"a": 7.465, "c": 18.258}, "sites": [["Ga", "3a", 0, 0, 0], ["Cr", "9b", 0.1586, 0.8414, 0.4594], ["Hf", "3a", 0, 0, 0.6058], ["Se", "3a", 0, 0, 0.3826], ["Se", "3a", 0, 0, 0.8662], ["Se", "9b", 0.1557, 0.8443, 0.7123], ["Se", "9b", 0.1647, 0.8353, 0.2012]], "relaxed_in": "r²SCAN", "starting_structure": "a guess, made by putting other elements into another crystal's structure, and relaxing or resizing it with learned potentials", "slab": {"atoms": 78, "thickness_A": 15.8, "surface_cell": {"a": 7.46, "b": 14.91, "gamma": 90.0}}}, "values": {"mean_surface_energy_J_per_m2": 0.35, "ionisation_energy_eV": [5.93, 5.73], "electron_affinity_eV": [5.21, 5.01], "ionisation_energy_hse06_eV": [6.16, 5.93], "electron_affinity_hse06_eV": [5.11, 4.88], "mean_tensile_surface_stress_averaged_over_directions_N_per_m": 0.9, "outer_atoms_move_out_from_slab_middle_A": [{"Se": 0.05}, {"Se": 0.09}], "moment_within_spheres_of_topmost_atoms_μB": [{"Cr": 2.9}, {"Cr": 2.91}], "their_moment_within_spheres_in_the_crystal_μB": [{"Cr": 2.89}, {"Cr": 2.89}]}, "ground_state": {"method": "r²SCAN", "program": "dft", "energy_above_hull_meV_per_atom": 8, "magnetic_order": "antiferromagnetic"}, "notes_on_the_results": {"notes": ["The values leave out spin–orbit coupling, which takes the crystal's gap from 0.73 to 0.59 eV, and can move both band edges.", "The remaining notes are on the crystal's structure and ground state.", "The ground state's band edges weren't searched for again with spin–orbit coupling, so its gap with that may be too wide.", "Without a U, the gap in r²SCAN of a compound with moments on an open d shell can be several times too narrow."]}, "run_times": {"this_property": ["The learned potential PET-OMat, first guess at the structure, which DFT may not use (26 atoms): 16 s on 4 vCPUs (Intel Xeon).", "The learned potential PET-OMat, screening and relaxations of candidate slabs, 7 runs: from 14 s (at most 96 atoms) to 2.7 min (at most 124 atoms, 2 faces) on 16 vCPUs, summing to 10 min.", "r²SCAN single point, 19 runs (spin-polarised): from 30 s (26 atoms, 48 k-points) to 9.5 min (78 atoms, 40 k-points, cell with vacuum) on 16 vCPUs, summing to 55 min.", "r²SCAN single point, 2 runs (spin-polarised, cell with vacuum): 3.9 min (156 atoms, 6 k-points) and 14 min (78 atoms, 64 k-points) on 32 vCPUs.", "r²SCAN relaxation in a fixed cell, 2 runs (6 k-points, spin-polarised, cell with vacuum): 79 s (52 atoms, 4 steps) and 2.4 min (78 atoms, 6 steps) on 16 vCPUs.", "r²SCAN single point with band energies, 2 runs (spin-polarised): 13 s (26 atoms, 32 k-points, bands at 1 k-point) and 4.9 min (78 atoms, 8 k-points, bands at 14 k-points, cell with vacuum) on 16 vCPUs (AMD EPYC).", "r²SCAN single point with band energies (26 atoms, 16 k-points, bands at 1 k-point, spin-polarised): 19 s on 4 vCPUs (AMD EPYC).", "HSE06 single point with band energies, 2 runs (26 atoms, 16 k-points, bands at 2 k-points, spin-polarised): 96 s to 1.8 min each on 32 vCPUs.", "PBEsol+U single point, 6 runs (26 atoms, 4 k-points, spin-polarised): 15 to 27 s each on 4 vCPUs (AMD EPYC), summing to 2.0 min.", "PBEsol+U search for the lowest filling of the orbitals (26 atoms, 4 k-points, spin-polarised, light settings): 14 s on 4 vCPUs (AMD EPYC).", "HSE06 single point (52 atoms, 6 k-points, spin-polarised, cell with vacuum): 13 min on 16 vCPUs (AMD EPYC).", "r²SCAN single point, out of memory (156 atoms, 20 k-points, spin-polarised, cell with vacuum): 12 s on 16 vCPUs (AMD EPYC).", "Together these used 35 vCPU-hours.", "These runs were for 6 cuts of its faces together."]}}